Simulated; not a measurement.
{"formula": "Pt5CuZn6", "space_group": "P2/m", "property": "electric field gradients and quadrupole couplings", "method": {"name": "r²SCAN", "program": "dft", "known_error": "These runs use's own PAW data, which differ from the ground state's."}, "notes": ["The gradients are for atoms at rest. Vzz is the tensor's principal value of largest size. A coupling is the size of eQVzz/h, for the isotope's tabulated quadrupole moment Q (Stone, IAEA, INDC(NDS)-0833, 2021). A site's number counts its element's sites in the structure's order.", "Spin–orbit coupling is left out, which can move the gradients at and beside Pt. In our tests it moved some heavy elements' by next to nothing, and Bi's in Bi₂Se₃ by over half."], "caution": "Some of these results are doubtful; see the notes after them.", "values": {"sites": {"Pt1": {"Vzz_1e21_V_per_m2": -19.5, "asymmetry": 0.51, "Vzz_axis": "towards a neighbouring Pt"}, "Pt2": {"Vzz_1e21_V_per_m2": 20.2, "asymmetry": 0.0, "Vzz_axis": "at 48° to its shortest bond (to Zn)"}, "Pt3": {"Vzz_1e21_V_per_m2": -14.7, "asymmetry": 0.93, "Vzz_axis": "along b (towards a neighbouring Pt)"}, "Cu": {"Vzz_1e21_V_per_m2": 4.11, "asymmetry": 0.46, "isotope": "63Cu", "quadrupole_coupling_size_MHz": 21.9, "highest_NQR_line_MHz": 11.3}, "Zn1": {"Vzz_1e21_V_per_m2": -3.8, "asymmetry": 0.44, "isotope": "67Zn", "quadrupole_coupling_size_MHz": 11.2, "highest_NQR_line_MHz": 3.25}, "Zn2": {"Vzz_1e21_V_per_m2": -2.76, "asymmetry": 0.57, "isotope": "67Zn", "quadrupole_coupling_size_MHz": 8.13, "highest_NQR_line_MHz": 2.31}}}, "structure": {"cell": {"a": 4.504, "b": 5.634, "c": 6.639, "beta": 96.34}, "sites": [["Pt", "1a", 0, 0, 0], ["Pt", "2m", 0.331, 0, 0.6691], ["Pt", "2n", 0.3255, 0.5, 0.6766], ["Cu", "1b", 0, 0.5, 0], ["Zn", "2j", 0.5, 0.2505, 0], ["Zn", "4o", 0.1725, 0.251, 0.3348]], "relaxed_in": "r²SCAN", "starting_structure": "a guess, made by putting other elements into another crystal's structure, and relaxing or resizing it with learned potentials"}, "ground_state": {"method": "r²SCAN", "program": "dft", "energy_above_hull_meV_per_atom": 0, "magnetic_order": "none"}, "notes_on_the_results": {"notes": ["By Löwdin's projections in the DFT code, Pt1's d orbitals hold 9.35 electrons, and dxy + dx²−y² − (dxz + dyz)/2 − dz² is +0.06, with z along the axis of Vzz; Pt2's d orbitals hold 9.30 electrons, and dxy + dx²−y² − (dxz + dyz)/2 − dz² is −0.08, with z along the axis of Vzz; Pt3's d orbitals hold 9.32 electrons, and dxy + dx²−y² − (dxz + dyz)/2 − dz² is +0.05, with z along the axis of Vzz. These counts move charge from anions to cations, so they compare only between sites with like neighbours, and to about 0.03 electron. A positive imbalance makes Vzz more positive, but uneven p orbitals, which aren't counted, often outweigh it.", "The gradient at Pt1, Pt2 and Pt3 is what is left of large parts that cancel.", "At Cu, Zn1 and Zn2, a coarser mesh of k-points may change the gradient by up to a quarter, or by 0.04 × 10²¹ V/m² where it is small.", "We haven't compared a gradient at Pt1, Pt2 and Pt3 with measurement, so the known error doesn't cover it.", "Where the asymmetry is near 1, Vzz's sign and axis say little.", "The remaining notes are on the crystal's structure and ground state.", "Learned potentials relaxed some other structures of this formula and put them higher, and DFT didn't calculate them, so one may still be lower."]}, "run_times": {"this_property": ["r²SCAN single point with electric field gradients (12 atoms, 1,120 k-points): 35 s on 16 vCPUs (Intel Xeon).", "r²SCAN single point with electric field gradients on a coarser k-mesh as a check (12 atoms, 540 k-points): 1.9 min on 4 vCPUs (Intel Xeon).", "r²SCAN single point (12 atoms, 540 k-points): 29 s on 16 vCPUs (AMD EPYC).", "Together these used 24 vCPU-minutes."]}}